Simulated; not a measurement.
{"formula": "La2(SO4)3", "space_group": "C2/c", "property": "band gap under pressure", "method": {"name": "r²SCAN, from cells of slightly less and more volume with the shape and atoms relaxed, at 0 K", "program": "dft", "known_error": "In our tests of r²SCAN on nine mostly stiff crystals without moments, the gap's dE/d ln V was on average 1.0 eV from the measured one and its dE/dP 7 meV per GPa, though a soft crystal's error per GPa can be many times that."}, "notes": ["The remaining notes are on the crystal's structure and ground state.", "The gap in r²SCAN is typically 20 to 30% too narrow, by our tests."], "caution": "Some of these results are doubtful; see the notes after them.", "values": {"gap_slope_with_pressure_meV_per_GPa": 130, "gap_slope_with_log_volume_eV": -6.73, "least_direct_gap_slope_with_log_volume_eV": null, "hydrostatic_bulk_modulus_GPa": 51.7}, "structure": {"cell": {"a": 21.869, "b": 6.804, "c": 7.08, "beta": 107.32}, "sites": [["La", "8f", 0.1316, 0.1497, 0.1309], ["S", "4e", 0, 0.1637, 0.25], ["S", "8f", 0.1837, 0.3131, 0.6792], ["O", "8f", 0.0218, 0.2818, 0.1092], ["O", "8f", 0.0554, 0.0353, 0.3526], ["O", "8f", 0.1482, 0.4978, 0.6266], ["O", "8f", 0.1532, 0.1897, 0.8024], ["O", "8f", 0.1776, 0.193, 0.4997], ["O", "8f", 0.2494, 0.1505, 0.2117]], "relaxed_in": "r²SCAN", "starting_structure": "a guess, made by putting other elements into another crystal's structure, and relaxing or resizing it with learned potentials"}, "ground_state": {"method": "r²SCAN", "program": "dft", "energy_above_hull_meV_per_atom": 0, "band_gap_eV": 5.14, "magnetic_order": "none"}, "notes_on_the_results": {"notes": ["With 2% less and more volume (steps of 0.02 in ln V), and the shape and atoms relaxed, the pressure changes by +1.06 and −1.01 GPa, which is a bulk modulus of 51.7 GPa. Each 1% of volume changes a by 0.30%, b by 0.16% and c by 0.49%, and the angles too.", "The r²SCAN gap changes by +131 meV when squeezed and by −138 meV when stretched, so dE/d ln V is −6.73 eV and dE/dP is 130.0 meV per GPa.", "The least direct gap changes by +119 meV when squeezed and by −143 meV when stretched. Those make no single slope. The squeezed side alone gives a dE/d ln V of −5.95 eV and the stretched side −7.14, and neither counts as a result.", "The remaining notes are on the crystal's structure and ground state.", "Learned potentials relaxed some other structures of this formula and put them higher, and DFT didn't calculate them, so one may still be lower."]}, "run_times": {"this_property": ["r²SCAN relaxation in a fixed cell, 7 runs (34 atoms, 96 k-points): from 32 s (4 steps) to 61 s (7 steps) on 16 vCPUs (AMD EPYC), summing to 5.6 min.", "r²SCAN single point with band energies, 3 runs (34 atoms, 20 k-points): from 11 s (bands at 33 k-points) to 19 s (bands at 34 k-points) on 16 vCPUs (AMD EPYC), summing to 45 s.", "Together these used 1.7 vCPU-hours."]}}